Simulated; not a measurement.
{"material": "amorphous SiO₂/largely crystalline HfO₂ with an oxide layer of 50% Be and 50% C, at 3.6×10¹⁴ cations/cm²", "family": "thinner and thicker dipole layers between amorphous silica and largely crystalline hafnia", "design": {"dopant": "Be", "codopant": "C", "share": 50, "cations": 4}, "added_cations_1e14_per_cm2": {"Be": 1.81, "C": 1.81}, "method": "Learned potentials made this structure. NEP89 quenched the two films, and PET-MAD relaxed them, and then, with every mass set to 25 u, melted the middle of the stack at 5000 K, held it at 3200 K for 4.5 ps, cooled it to 1400 K in 9 ps and then to 100 K, and relaxed it. r²SCAN at 500 eV (PAW, Γ point, dipole correction) then relaxed it for up to 12 steps, towards 0.12 eV/Å. Atoms tagged 0 stayed where the potentials put them, and those tagged 2 moved as one body. The undoped stacks' and crystalline oxides' values were calculated beforehand in the DFT code, with the same PAW files. A threshold shift is the vacuum step of a blank, which is the same stack with a layer of HfO₂, less this stack's. In trials with C alone, at eight cations a cell, no chain of bonds joined the silica to the hafnia in 12 of 16 cells. The shift of such a cell is that of two separate faces with the oxide between them, and not of a bonded gate stack. About half of the carbon was free CO₂. The blank's layer has as many cations as this one. What HSE06 adds to the blank is taken from a blank with eight. No cell was tested for whether bonds still join the silica to the hafnia.", "check_against_measurements": "At this dose the method failed its check. With La, Al and Y, mean shifts from the blank were 0.165 V off, where predicting no shift gives 0.166, though the three came out in the measured order. From the stack with no layer, which wasn't the check's zero, they were 0.05 V off. The measured values were interpolated or scaled from other doses, and the other elements and quantities are unchecked at this one. No measured shift was compared for Be. No measured shift was compared for C.", "limits": "There is no silicon channel, gate metal or fixed charge, and the layer was put at the interface by hand. The potentials have no explicit long-range electrostatics. PET-MAD's energies favour large dipoles more than r²SCAN's do, so it probably exaggerates differences between layers. The slab's free faces can set its gap. The melt's height is fixed by an assumed volume for each oxide, which the added thickness mostly repeats.", "note": "This is one small glass. Its step scatters from glass to glass by 0.6 to 1.2 V, depending on the layer, so only the mean of many is a prediction. A state's shares are as the DFT code divides it among the atoms, and another division would give other shares.", "zero_of_the_shifts": "The blank only adds HfO₂ to HfO₂, which should shift nothing, yet its vacuum step lies 0.21 ± 0.05 V from that of the stack with no layer, for an unknown cause. So the zero of these shifts is unsure by about that much, and those from the blank were mostly more negative than the measured ones. This layer's mean shift is negative from the blank and positive from the stack with no layer, so the calculation doesn't show which way it moves a threshold.", "threshold_shift_of_all_cells_V": {"mean": -0.078, "standard_error": 0.097, "cells": 120, "mean_from_the_stack_with_no_layer": 0.145}, "r2SCAN": {"vacuum_step_hafnia_less_silica_eV": -1.585, "slab_gap_eV": 3.246, "highest_filled_state_shares": {"O": 0.93, "Si": 0.03, "Hf": 0.02, "Be": 0.02, "C": 0.0}, "lowest_empty_state_shares": {"O": 0.44, "Si": 0.0, "Hf": 0.56, "Be": 0.0, "C": 0.0}, "threshold_shift_V": 0.663, "largest_force_left_eV_per_angstrom": 0.062, "dopants": {"Be": {"effective_coordination_number": 3.25, "oxygen_bond_angstrom": 1.572, "share_of_its_oxygens_on_Si": 0.33, "share_of_its_oxygens_on_Hf": 0.83}, "C": {"effective_coordination_number": 2.98, "oxygen_bond_angstrom": 1.276, "share_of_its_oxygens_on_Si": 0.0, "share_of_its_oxygens_on_Hf": 1.0}}, "Si_O_Si_bridges": 45, "oxygens_on_one_Si": 6, "O_O_bonds": 0}, "structure_from_the_learned_potentials": {"cell_angstrom": [10.5, 10.5, 28.0], "elements": "O O Si Si Si O O O Si O O Si O O Si O Si O Si Si O O O O O Si O Si O O O O Si O Si Si O O Si O O O O Si O O O O O O Si O O Si O O O O O O Si O Si O Si Si O O O Si Si O O O O O O O Hf O O Hf O Hf O Hf Hf O Hf O Hf Hf O O Hf O O O Hf O O O O O O Hf O O Hf O O Hf O O Hf O Hf O Hf O Hf Hf Hf O Hf O Hf O O O Hf O O O O O O O O O Hf O O Hf O O O Be C O O C Be O", "tags": "1110001110011001101110100001111000000010001001111010111100111110101110002211112111212211122112112221222112211121111121111221221112121211221111121111111111", "positions_angstrom": [[6.907, 8.984, 10.123], [10.482, 1.317, 9.242], [0.103, 6.694, 10.73], [5.177, 0.056, 6.911], [10.236, 8.836, 7.297], [8.065, 0.122, 8.61], [7.568, 4.642, 12.401], [1.555, 10.177, 10.536], [8.24, 1.13, 11.685], [1.141, 4.42, 7.691], [4.697, 5.555, 5.731], [3.27, 3.496, 10.56], [8.393, 0.653, 13.234], [2.021, 5.082, 5.326], [1.091, 3.98, 6.124], [1.137, 7.645, 11.642], [4.343, 9.96, 12.533], [6.965, 6.523, 6.874], [9.493, 0.05, 9.43], [5.859, 4.334, 9.692], [0.997, 6.369, 9.4], [5.476, 10.496, 8.474], [7.812, 6.715, 9.222], [4.266, 1.364, 6.512], [8.49, 2.088, 6.882], [3.159, 6.142, 5.856], [2.283, 10.496, 5.541], [5.998, 10.328, 10.037], [2.838, 4.04, 11.97], [2.357, 2.174, 10.326], [5.57, 5.495, 10.838], [9.384, 10.019, 6.501], [2.674, 8.983, 6.054], [4.204, 9.258, 6.632], [2.622, 1.268, 6.524], [8.585, 3.684, 6.538], [8.774, 4.814, 7.718], [2.877, 6.382, 7.444], [1.564, 1.018, 9.581], [6.706, 0.15, 6.305], [2.934, 7.616, 5.173], [1.292, 8.655, 6.886], [0.329, 9.918, 12.943], [8.154, 0.487, 7.032], [1.854, 2.555, 5.946], [9.144, 10.49, 10.972], [3.026, 4.67, 9.469], [2.821, 9.414, 12.673], [4.844, 3.142, 10.178], [9.471, 7.399, 7.104], [8.515, 4.15, 11.161], [7.084, 4.106, 5.947], [7.208, 7.178, 11.882], [9.652, 10.367, 13.966], [8.915, 2.608, 11.509], [4.664, 10.124, 10.948], [10.009, 3.853, 5.692], [5.543, 4.683, 8.094], [7.851, 8.299, 18.407], [9.395, 7.787, 10.763], [7.807, 7.717, 10.493], [7.453, 3.989, 9.903], [1.404, 9.258, 11.905], [2.164, 1.002, 8.084], [6.444, 5.801, 12.189], [2.068, 5.464, 8.507], [10.226, 0.938, 15.082], [6.804, 0.999, 10.916], [9.792, 5.216, 11.031], [8.352, 6.4, 7.737], [6.032, 5.204, 6.621], [10.206, 9.215, 8.878], [9.351, 3.275, 21.183], [1.845, 10.136, 20.564], [9.896, 1.616, 19.198], [10.446, 4.699, 16.524], [5.908, 6.124, 17.43], [3.122, 4.427, 16.347], [3.287, 8.536, 21.012], [4.021, 6.056, 15.261], [1.292, 2.708, 17.442], [8.654, 8.258, 16.53], [9.929, 8.62, 22.827], [5.95, 3.755, 20.134], [1.876, 1.541, 22.489], [3.056, 1.5, 20.826], [5.235, 7.8, 14.832], [4.997, 5.625, 20.086], [3.324, 3.227, 17.949], [4.105, 3.318, 20.979], [8.662, 1.357, 20.978], [0.294, 10.171, 18.745], [0.304, 8.258, 18.744], [6.786, 4.692, 21.723], [5.937, 0.107, 20.04], [6.084, 3.887, 15.485], [9.742, 6.97, 20.942], [7.188, 7.683, 22.754], [5.913, 6.556, 21.802], [1.646, 10.47, 17.278], [9.856, 10.111, 20.688], [1.48, 3.492, 20.689], [1.956, 8.588, 22.643], [6.582, 2.006, 20.892], [3.994, 8.924, 15.93], [0.602, 6.862, 22.402], [1.699, 6.752, 20.704], [3.572, 1.334, 18.902], [6.102, 7.558, 18.747], [2.666, 4.889, 18.922], [1.868, 4.967, 22.712], [1.486, 1.611, 15.725], [7.759, 4.296, 19.206], [5.281, 8.837, 13.221], [8.049, 1.092, 17.034], [3.067, 8.312, 18.928], [8.695, 5.18, 20.944], [4.357, 3.571, 13.906], [10.126, 3.456, 18.339], [1.973, 2.623, 14.228], [1.326, 6.605, 18.59], [2.999, 5.112, 21.003], [0.487, 3.324, 22.383], [4.565, 0.813, 13.406], [8.358, 8.479, 21.349], [9.871, 1.359, 22.671], [3.564, 9.834, 17.554], [10.328, 5.257, 19.149], [8.486, 5.84, 16.384], [7.355, 10.273, 21.347], [5.032, 1.974, 14.908], [9.892, 5.15, 22.724], [10.363, 6.899, 16.64], [5.372, 8.328, 20.565], [7.37, 6.836, 20.339], [5.351, 3.431, 18.163], [3.917, 6.703, 22.064], [4.283, 10.46, 21.25], [3.597, 1.594, 16.3], [5.41, 9.566, 18.358], [6.902, 4.472, 17.144], [7.326, 0.907, 18.809], [6.576, 1.063, 15.815], [0.663, 10.209, 22.277], [9.152, 9.082, 14.795], [6.823, 8.16, 15.851], [2.474, 6.524, 16.794], [2.934, 3.427, 13.324], [9.78, 5.753, 16.489], [8.562, 3.018, 17.095], [9.356, 10.076, 17.296], [3.184, 5.694, 16.171], [5.116, 4.767, 14.487], [5.705, 5.992, 13.62]]}, "structure_after_r2SCAN": {"cell_angstrom": [10.5, 10.5, 28.0], "elements": "O O Si Si Si O O O Si O O Si O O Si O Si O Si Si O O O O O Si O Si O O O O Si O Si Si O O Si O O O O Si O O O O O O Si O O Si O O O O O O Si O Si O Si Si O O O Si Si O O O O O O O Hf O O Hf O Hf O Hf Hf O Hf O Hf Hf O O Hf O O O Hf O O O O O O Hf O O Hf O O Hf O O Hf O Hf O Hf O Hf Hf Hf O Hf O Hf O O O Hf O O O O O O O O O Hf O O Hf O O O Be C O O C Be O", "tags": "1110001110011001101110100001111000000010001001111010111100111110101110002211112111212211122112112221222112211121111121111221221112121211221111121111111111", "positions_angstrom": [[6.906, 8.96, 10.117], [10.484, 1.319, 9.25], [0.1, 6.668, 10.721], [5.177, 0.056, 6.911], [10.236, 8.836, 7.297], [8.065, 0.122, 8.61], [7.584, 4.611, 12.357], [1.537, 10.156, 10.537], [8.223, 1.092, 11.667], [1.141, 4.42, 7.691], [4.697, 5.555, 5.731], [3.261, 3.482, 10.554], [8.335, 0.577, 13.207], [2.021, 5.082, 5.326], [1.091, 3.98, 6.124], [1.118, 7.612, 11.656], [4.33, 9.851, 12.484], [6.965, 6.523, 6.874], [9.495, 0.052, 9.419], [5.864, 4.305, 9.671], [1.002, 6.371, 9.395], [5.476, 10.496, 8.474], [7.816, 6.697, 9.222], [4.266, 1.364, 6.512], [8.49, 2.088, 6.882], [3.159, 6.142, 5.856], [2.283, 10.496, 5.541], [5.989, 10.298, 10.023], [2.78, 4.018, 11.958], [2.38, 2.137, 10.333], [5.589, 5.489, 10.788], [9.384, 10.019, 6.501], [2.674, 8.983, 6.054], [4.204, 9.258, 6.632], [2.622, 1.268, 6.524], [8.585, 3.684, 6.538], [8.774, 4.814, 7.718], [2.877, 6.382, 7.444], [1.564, 1.002, 9.583], [6.706, 0.15, 6.305], [2.934, 7.616, 5.173], [1.292, 8.655, 6.886], [0.314, 9.894, 12.959], [8.154, 0.487, 7.032], [1.854, 2.555, 5.946], [9.142, 10.466, 10.959], [3.022, 4.653, 9.46], [2.794, 9.367, 12.661], [4.841, 3.133, 10.188], [9.471, 7.399, 7.104], [8.528, 4.106, 11.127], [7.084, 4.106, 5.947], [7.219, 7.145, 11.88], [9.569, 10.264, 13.942], [8.908, 2.567, 11.513], [4.646, 10.058, 10.908], [10.009, 3.853, 5.692], [5.543, 4.683, 8.094], [7.796, 8.044, 18.291], [9.397, 7.764, 10.76], [7.809, 7.699, 10.49], [7.457, 3.939, 9.878], [1.376, 9.23, 11.896], [2.164, 1.002, 8.084], [6.458, 5.759, 12.14], [2.068, 5.464, 8.507], [10.077, 0.809, 15.125], [6.788, 0.971, 10.899], [9.801, 5.182, 11.008], [8.352, 6.4, 7.737], [6.032, 5.204, 6.621], [10.206, 9.215, 8.878], [9.268, 3.039, 21.055], [1.762, 9.899, 20.437], [9.879, 1.385, 19.086], [10.446, 4.504, 16.464], [5.887, 5.893, 17.316], [3.116, 4.215, 16.247], [3.205, 8.3, 20.885], [4.008, 5.853, 15.173], [1.27, 2.479, 17.321], [8.599, 8.025, 16.415], [9.846, 8.383, 22.7], [5.875, 3.526, 20.011], [1.793, 1.304, 22.362], [2.974, 1.263, 20.699], [5.181, 7.628, 14.725], [4.914, 5.389, 19.956], [3.289, 3.004, 17.836], [4.022, 3.081, 20.851], [8.579, 1.12, 20.851], [0.23, 9.928, 18.628], [0.236, 8.018, 18.659], [6.703, 4.455, 21.596], [5.863, -0.102, 19.912], [6.081, 3.728, 15.35], [9.659, 6.733, 20.814], [7.105, 7.446, 22.626], [5.83, 6.319, 21.675], [1.586, 10.245, 17.161], [9.773, 9.874, 20.56], [1.397, 3.255, 20.562], [1.874, 8.351, 22.515], [6.501, 1.775, 20.768], [3.923, 8.727, 15.818], [0.519, 6.626, 22.275], [1.616, 6.515, 20.576], [3.552, 1.095, 18.79], [6.038, 7.331, 18.631], [2.581, 4.652, 18.801], [1.785, 4.73, 22.584], [1.45, 1.387, 15.612], [7.664, 4.085, 19.105], [5.241, 8.684, 13.127], [8.074, 0.901, 16.938], [2.993, 8.087, 18.808], [8.612, 4.943, 20.816], [4.292, 3.413, 13.841], [10.138, 3.233, 18.257], [1.907, 2.416, 14.118], [1.248, 6.379, 18.459], [2.916, 4.876, 20.876], [0.405, 3.088, 22.256], [4.603, 0.679, 13.363], [8.275, 8.242, 21.222], [9.788, 1.122, 22.543], [3.506, 9.616, 17.448], [10.239, 5.043, 19.049], [8.471, 5.618, 16.26], [7.272, 10.036, 21.219], [5.018, 1.844, 14.854], [9.809, 4.913, 22.596], [10.336, 6.703, 16.516], [5.289, 8.091, 20.438], [7.285, 6.607, 20.219], [5.31, 3.204, 18.027], [3.834, 6.466, 21.937], [4.2, 10.224, 21.123], [3.553, 1.402, 16.197], [5.347, 9.345, 18.238], [6.887, 4.25, 17.03], [7.333, 0.663, 18.72], [6.557, 0.934, 15.789], [0.58, 9.972, 22.149], [9.073, 8.938, 14.702], [6.765, 7.956, 15.747], [2.452, 6.308, 16.692], [2.869, 3.284, 13.263], [9.764, 5.548, 16.385], [8.555, 2.825, 17.038], [9.29, 9.809, 17.222], [3.167, 5.483, 16.075], [5.073, 4.611, 14.389], [5.668, 5.859, 13.546]]}, "run_times": ["melt and quench of 2 cells with the learned potential PET-MAD, 64 runs (154 atoms): 2,190 to 4,213 s each on 4 vCPUs (AMD EPYC, Intel Xeon).", "r²SCAN relaxation, 121 runs (154 atoms): 111 to 4,008 s each on 16 vCPUs (AMD EPYC, Intel Xeon).", "HSE06 single point, 4 runs (154 atoms): 328 to 388 s each on 16 vCPUs (AMD EPYC)."]}